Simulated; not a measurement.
{"material": "A free film of polar orthorhombic (Pca2₁) HfO2 with (101) faces, 4 layers of cations thick, at its crystal's own lattice, bare", "series": ["A free film of polar orthorhombic (Pca2₁) HfO2 with (101) faces, at its crystal's own lattice, bare. What changes is the thickness.", "A free film of HfO2 with faces that come from the fluorite cube's {110}, 4 layers of cations thick, at its crystal's own lattice, bare. What changes is the phase and its face.", "A free film of a compound in the phase polar orthorhombic (Pca2₁) with (101) faces, 4 layers of cations thick, at its crystal's own lattice, bare. What changes is the compound.", "A free film of polar orthorhombic (Pca2₁) HfO2 with (101) faces, 4 layers of cations thick, at its crystal's own lattice. What changes is what cancels the polarisation's bound charge."], "method": "Plane-wave PAW DFT in VASP 6.6.1, with static nuclei and a 600 eV cutoff, on a neutral periodic film of Hf8O16 with 14 Å of vacuum and a dipole correction. It was cut from the crystal's r²SCAN+rVV10 structure (indexed on a cell of 5.225, 5.015 and 5.038 Å at 90.0°, 90.0° and 90.0°), with a face of 5.015 × 7.258 Å at 90.0°. Energies are on a 2×1 k-mesh that is shifted off Γ. Levels are on a 2×2 one with Γ, which can miss a band's edge, and so are HSE06's energies, as differences from r²SCAN+rVV10's. One-shot HSE06 is HSE06's energy and levels on r²SCAN+rVV10's orbitals, without self-consistency. There is no vibrational energy, substrate or electrode. The learned potential PET-MAD, with an electrostatic term of ours, relaxed 464 arrangements of a face on 1 cut between the layers of cations, with the inside held, and then 18 whole films. It also relaxed 9 starts made from the forms that like films take at another thickness or strain, in a smaller cell or in a like compound. With steps from PET-MAD, r²SCAN+rVV10 relaxed 3 structures, and this is the lowest that keeps the phase. The others ended +0.09 and -0.85 eV from it. No larger cell was searched, and no other phase unless this film or a like one fell into it. Every atom was free, with no symmetry. The other functionals' values are single points on that structure and on its crystal's. By our own marks, a film keeps its phase if at most a twentieth of its middle layers' bonds break, as few are new, and as vectors they lie within 0.35 Å of the crystal's on average. A bond that moves by over 1.2 Å counts as broken.", "known_errors": ["r²SCAN+rVV10's bare surface energies, as means over Wulff shapes, against 17 measured on oxides, nearly all by calorimetry on powders: 28% off on average (our mark is 25%), and 7 are too large in size; the changes between them are 79% off (mark 50%), and 37 of 49 go the right way. This missed our marks. The measurements disagree too: monoclinic ZrO2 has 3.45 J/m² by its heat of solution (Radha et al., 2009), and 1.93 by that of adsorbing water (Drazin and Castro, 2015).", "r²SCAN+rVV10's shifts of the outer atoms, against 18 from diffraction on TiO2, Al2O3, MgO and ZnO: 64% off on average (our mark is 40%), and 12 are too large in size; 16 of 18 have the right sign. This missed our marks.", "The crystals' ionisation energies in HSE06, one-shot or self-consistent, against 9 from photoemission on oxides and GaN: 7% off on average (our mark is 10%), and 3 are too large in size; the changes between them are 71% off (mark 50%), and 24 of 27 go the right way. This missed our marks.", "A search with twice the effort, from another seed, found a lower form, by over 0.02 J/m², in 0 of 40 bare films that keep their phase. The largest gain was 0.00 J/m², or 0% of their mean surface energy.", "The records give the forms so found, but a film with no such start may have missed as much.", "In PBEsol, Quantum ESPRESSO's energies for each area differ from VASP's by 1.1% on average, in 82 of our bare films.", "On average over the 348 of our bare HfO2 films that had both, one-shot HSE06 differs from self-consistent HSE06 by 0.3% in the energy for each area, +0.05 eV (+0.6%) in the ionisation energy and +0.13 eV (+2.5%) in the gap.", "Another code, our DFT code, with its own PAW files, puts the polar, antipolar and tetragonal crystals' r²SCAN+rVV10 energies over the monoclinic's within 2.1 meV per cation of VASP's, and within 3.5%."], "doubts": ["Some of these results are doubtful; see the notes after them."], "thickness_at_the_crystal's_density_nm": 0.73, "r²SCAN+rVV10_phase": "Of the 31 bonds that its middle has as cut, it has broken 0, and it has made 1 new. As vectors they lie 0.31 Å from the crystal's. The coordination there is 6.5. So it keeps its phase. It is only metastable, as another film that was found lies 0.85 eV a cell (107 meV per cation) lower in r²SCAN+rVV10, at the same lattice. Of the 31 bonds that that one's middle has as cut, it has broken 5, and it has made 3 new. As vectors they lie 0.79 Å from the crystal's. The coordination there is 6.4. So it has left its phase, as it was cut.", "energies": {"about": "The film's energy over that of its crystal, for the area of its two faces, so it's their mean.", "excess_energy_J_per_m2": {"r²SCAN+rVV10": 2.194, "r²SCAN": 1.946, "PBEsol": 1.808, "LDA": 2.019, "one-shot HSE06": 1.792, "HSE06": 1.785, "spread_as_percent_of_the_main_value": 19}, "the_compound's_usual_phase": "monoclinic (P2₁/c)", "the_film's_energy_over_that_phase's_crystal_meV_per_cation": {"r²SCAN+rVV10": 1291.1, "r²SCAN": 1167.0, "PBEsol": 1086.7, "LDA": 1195.3, "one-shot HSE06": 1089.8, "HSE06": 1086.3}, "its_own_crystal's_part_of_that_meV_per_cation": {"r²SCAN+rVV10": 44.8, "r²SCAN": 61.7, "PBEsol": 60.0, "LDA": 48.6, "one-shot HSE06": 71.9, "HSE06": 72.4}}, "r²SCAN+rVV10_stress": {"about": "The film's stress beyond its crystal's, as the mean of its two faces. It's positive where a face would shrink, and x is along the cell's first axis.", "excess_stress_N_per_m": {"xx": -3.25, "yy": 2.56, "xy": -0.09}}, "r²SCAN+rVV10_polarisation": {"the_crystal's_bound_charge_by_formal_charges": "0.91 e on each face of the cell (40 μC/cm²), positive on the bottom", "cations'_mean_shift_against_the_anions_along_x_y_and_the_normal_A": {"in_the_crystal": [0.0, -0.199, -0.207], "in_the_film's_middle": [0.009, -0.168, -0.092]}, "about_that_shift": "The film's is the crystal's, plus the mean change in each middle cation's offset from the centre of the 8 anions that are its nearest in the unstrained crystal.", "that_shift_in_the_middle_along_the_crystal's_as_percent_of_it": 64}, "levels_eV": {"the_top's_vacuum_over_the_bottom's": {"r²SCAN+rVV10": 1.14, "r²SCAN": 1.14, "PBEsol": 1.05, "LDA": 1.04, "HSE06": 1.2}, "about_the_edges": "Against the vacuum beside each face. The film's own edges are its last filled and first empty levels, wherever in the film they lie. The crystal's edges are those of the bulk, placed by the mean potential at the middle layers' cations, so they leave out surface states and confinement.", "the_film's_own_edges": {"r²SCAN+rVV10": {"top": {"ionisation_energy": 6.38, "electron_affinity": 3.07}, "bottom": {"ionisation_energy": 5.24, "electron_affinity": 1.93}, "gap": 3.31}, "one-shot HSE06": {"top": {"ionisation_energy": 7.15, "electron_affinity": 2.79}, "bottom": {"ionisation_energy": 6.01, "electron_affinity": 1.66}, "gap": 4.36}, "HSE06": {"top": {"ionisation_energy": 7.1, "electron_affinity": 2.92}, "bottom": {"ionisation_energy": 5.9, "electron_affinity": 1.72}, "gap": 4.18}}, "the_crystal's_edges": {"r²SCAN+rVV10": {"top": {"ionisation_energy": 7.07, "electron_affinity": 2.15}, "bottom": {"ionisation_energy": 5.93, "electron_affinity": 1.02}, "gap": 4.91}, "one-shot HSE06": {"top": {"ionisation_energy": 7.82, "electron_affinity": 1.66}, "bottom": {"ionisation_energy": 6.69, "electron_affinity": 0.53}, "gap": 6.15}, "HSE06": {"top": {"ionisation_energy": 7.8, "electron_affinity": 1.74}, "bottom": {"ionisation_energy": 6.6, "electron_affinity": 0.54}, "gap": 6.06}}}, "r²SCAN+rVV10_structure": {"about": "Coordinations are Hoppe's effective ones, with their weighted bond lengths. An anion's charge is Bader's, with its hydrogens'. A face's anions are those down to 1.2 Å under its outer layer of cations.", "space_group_within_0.05_A": "P1", "its_cut_leaves_two_like_faces": false, "the_crystal": {"coordination": 6.8, "bond_A": 2.131, "bader_charge_e": 2.66, "anions": ["4 O on 3 cations at 2.10 Å, -1.32 e", "4 O on 4 cations at 2.17 Å, -1.34 e"]}, "layers_of_cations_from_the_top": {"coordination": [5.0, 6.3, 6.6, 5.3], "bond_A": [2.057, 2.11, 2.12, 2.059], "bader_charge_e": [2.58, 2.64, 2.64, 2.57]}, "spacings_between_them_A": [1.531, 2.119, 1.323], "their_changes_from_the_crystal's_percent": [-15.6, 16.8, -27.0], "each_face's_anions_and_any_foreign_ones_inside": {"top": ["2 O on 2 cations at 1.99 Å, -1.25 e", "3 O on 3 cations at 2.11 Å, -1.30 e"], "bottom": ["1 O on 2 cations at 1.99 Å, -1.26 e", "3 O on 3 cations at 2.13 Å, -1.32 e"]}, "cell_A": [[5.015, 0.0, 0.0], [0.0, 7.258, 0.0], [0.0, 0.0, 20.4]], "fractional_positions": {"O": "0.9133 0.0206 0.6561; 0.5666 0.5075 0.6247; 0.0554 0.6295 0.6134; 0.4624 0.0408 0.6130; 0.0680 0.2753 0.5628; 0.4633 0.7759 0.5305; 0.9327 0.8882 0.5247; 0.5547 0.2809 0.5238; 0.0012 0.5392 0.4605; 0.5000 0.5363 0.4439; 0.5404 0.0295 0.4407; 0.0585 0.1343 0.4381; 0.0038 0.8121 0.3722; 0.4321 0.2845 0.3530; 0.4847 0.7836 0.3527; 0.9256 0.3986 0.3439", "Hf": "0.7355 0.2479 0.6151; 0.7571 0.8050 0.6113; 0.2911 0.5170 0.5489; 0.2748 0.0471 0.5274; 0.7304 0.7703 0.4442; 0.7363 0.3050 0.4244; 0.2202 0.5572 0.3724; 0.2807 0.0268 0.3664"}}, "notes_on_the_results": {"doubts": ["By formal charges, the crystal's polarisation and any moved ions leave over 11 μC/cm² on each face. So its energy and stress include those of the field and the changed polarisation throughout it, and aren't its faces' own.", "Any faces with which it leaves its phase are passed over, so its faces needn't be those that it has at other thicknesses.", "No barrier towards the lower film was calculated, so this one may only rest on a shoulder on the way there."]}, "run_times": ["a crystal's r²SCAN+rVV10 relaxation in VASP, with steps from PET-MAD, 6 runs (12 atoms): 264 to 519 s each on 8 vCPUs (AMD EPYC).", "a search of the faces with the learned potential PET-MAD, 2 runs (24 atoms): 109 to 335 s each on 16 vCPUs (AMD EPYC, Intel Xeon).", "a film's r²SCAN+rVV10 relaxation in VASP, with steps from PET-MAD, 3 runs (24 atoms): 315 to 368 s each on 8 vCPUs (AMD EPYC, Intel Xeon).", "relaxations with the learned potential PET-MAD, 3 runs (24 atoms): 26 to 46 s each on 8 vCPUs (AMD EPYC).", "a film's single points in VASP, in r²SCAN+rVV10, r²SCAN, PBEsol and the LDA, with Bader's charges by critic2 (24 atoms): 324 s on 8 vCPUs (AMD EPYC).", "a film's one-shot HSE06 single point in VASP, after one in r²SCAN+rVV10 (24 atoms): 180 s on 16 vCPUs (AMD EPYC).", "a film's HSE06 single point in VASP, after one in r²SCAN+rVV10 (24 atoms): 1,199 s on 16 vCPUs (AMD EPYC).", "a crystal's single points in VASP, in r²SCAN+rVV10, r²SCAN, PBEsol and the LDA, with Bader's charges by critic2, 2 runs (12 atoms): 183 to 257 s each on 8 vCPUs (AMD EPYC).", "a crystal's one-shot HSE06 single point in VASP, after one in r²SCAN+rVV10, 3 runs (12 atoms): 124 to 227 s each on 8 vCPUs (AMD EPYC).", "a crystal's HSE06 single point in VASP, after one in r²SCAN+rVV10, 3 runs (12 atoms): 583 to 751 s each on 32 vCPUs (AMD EPYC).", "a crystal's r²SCAN+rVV10 relaxation in VASP, with steps from PET-MAD, 3 runs (12 to 24 atoms): 415 to 482 s each on 16 vCPUs (AMD EPYC).", "a crystal's single points in VASP, in r²SCAN+rVV10, r²SCAN, PBEsol and the LDA, with Bader's charges by critic2 (12 atoms): 176 s on 16 vCPUs (AMD EPYC)."]}